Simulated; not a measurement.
{"formula": "Rh6SnSb", "space_group": "Fm-3m", "property": "Mössbauer parameters", "of": {"nucleus": "119Sn"}, "method": {"name": "r²SCAN", "program": "dft", "known_error": "In our tests its isomer shifts missed 27 measured ones by 0.12 mm/s on average, and its splittings were typically a quarter off, and too large for tin(II)."}, "notes": ["The parameters are for atoms at rest. Velocities are for the γ ray of 23.87 keV.", "The isomer shift is against CaSnO₃ or SnO₂, from the density at the nucleus by a straight line that is fitted to the measured shifts of 27 sites. How well it ranks similar crystals hasn't been tested.", "The values leave out spin–orbit coupling."], "values": {"sites": {"Sn": {"isomer_shift_mm_per_s": 1.31, "quadrupole_splitting_mm_per_s": 0}}}, "structure": {"cell": {"a": 7.85}, "sites": [["Rh", "24d", 0, 0.25, 0.25], ["Sn", "4a", 0, 0, 0], ["Sb", "4b", 0.5, 0.5, 0.5]], "relaxed_in": "r²SCAN", "starting_structure": "a calculated one, made by putting other elements into a structure from the Materials Project or the Crystallography Open Database and relaxing it with the learned potential PET-OMat"}, "ground_state": {"method": "r²SCAN", "program": "dft", "energy_above_hull_meV_per_atom": 33, "magnetic_order": "none"}, "notes_on_the_results": {"notes": ["By Löwdin's projections, Sn's valence shell holds 1.31 s and 2.70 p electrons. These counts move charge from anions to cations, so they compare only between sites with like neighbours, and to about 0.03 electron. In a few test crystals an s electron was worth about +3.6 mm/s of shift, and a p electron −0.4."]}, "run_times": {"this_property": ["r²SCAN single point with electric field gradients, 2 runs (8 atoms): 12 s (12×12×12 k-mesh) and 17 s (15×15×15 k-mesh) on 4 vCPUs (AMD EPYC).", "r²SCAN single point (8 atoms, 9×9×9 k-mesh): 10 s on 4 vCPUs (AMD EPYC).", "Together these used 2.6 vCPU-minutes."]}}